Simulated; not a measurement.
{"formula": "TiRhCuZn", "space_group": "I-4m2", "property": "relaxed structure and formation energy", "method": {"name": "r²SCAN", "program": "dft", "known_error": "On alloys and other crystals with few anions or none in our tests, it missed measured formation enthalpies by 0.05 eV per atom and volumes by 1.5% on average. Its competing phases and elements may have used any of our builds. Put on one zero, their energies agreed within 0.13 meV per atom in nine of ten, but about one magnetic run in fifty ended in another state."}, "notes": ["A learned potential took the relaxation's first steps, and DFT finished it. No distortion of lower symmetry was looked for, except any that an order of spins or orbitals brings, so the crystal may be unstable against one.", "The hull is built from a list of measured and predicted phases of these elements, in the same method. Most of those were relaxed by a learned potential and then loosely by DFT, which in a few left the potential's cell as it was.", "In our tests the cohesive energies of 22 transition metals missed by 0.4 eV per atom on average, and a compound carries its elements' errors in proportion.", "The states at the Fermi level are averaged over about 0.1 eV.", "The formation energy is relative to ω-Ti (lower in r²SCAN than its usual form), fcc Rh, fcc Cu and hcp Zn.", "Our list of phases has no other structure of this formula, so none was compared."], "structure": {"cell": {"a": 3.842, "c": 7.32}, "sites": [["Ti", "2a", 0, 0, 0], ["Rh", "2c", 0, 0.5, 0.25], ["Cu", "2d", 0, 0.5, 0.75], ["Zn", "2b", 0, 0, 0.5]], "relaxed_in": "r²SCAN", "before_relaxation": {"source": "a calculated one from the Alexandria database", "space_group": "I-4m2", "cell": {"a": 3.885, "c": 7.394}, "sites": [["Ti", "2a", 0, 0, 0], ["Rh", "2c", 0, 0.5, 0.25], ["Cu", "2d", 0, 0.5, 0.75], ["Zn", "2b", 0, 0, 0.5]]}}, "values": {"formation_energy_eV_per_atom": -0.455, "energy_above_hull_meV_per_atom": 68, "cohesive_energy_eV_per_atom": 4.33, "band_gap_eV": 0.0, "states_at_fermi_level_per_eV_per_atom": 0.28, "unenhanced_sommerfeld_coefficient_mJ_per_K2_per_mol_of_atoms": 0.66, "density_g_per_cm3": 8.6, "volume_Å3_per_atom": 13.51, "magnetic_order": "none", "dimensions_of_bonding": 3, "is_polar": false, "nearest_neighbours_Å": {"Rh–Zn": 2.65, "Ti–Cu": 2.65, "Ti–Rh": 2.65}, "neighbours": {"Ti": "4 Rh at 2.65 Å, 4 Cu at 2.65 Å and 4 Zn at 2.72 Å [cuboctahedron]", "Rh": "4 Ti at 2.65 Å, 4 Zn at 2.65 Å and 4 Cu at 2.72 Å [cuboctahedron]", "Cu": "4 Ti at 2.65 Å, 4 Zn at 2.65 Å and 4 Rh at 2.72 Å [cuboctahedron]", "Zn": "4 Rh at 2.65 Å, 4 Cu at 2.65 Å and 4 Ti at 2.72 Å [cuboctahedron]"}, "shortest_distances_of_other_pairs_Å": {"Ti–Ti": 3.84, "Rh–Rh": 3.84, "Cu–Cu": 3.84, "Zn–Zn": 3.84}, "lowest_mixture_of_other_formulas": [{"formula": "TiCu2Zn", "space_group": "Fm-3m", "share_of_atoms": 0.5, "formation_energy_eV_per_atom": -0.19, "structure_is_from": "the Materials Project"}, {"formula": "TiRh2Zn", "space_group": "Fm-3m", "share_of_atoms": 0.5, "formation_energy_eV_per_atom": -0.856, "structure_is_from": "the Materials Project"}], "energy_above_that_mixture_meV_per_atom": 68}, "notes_on_the_results": {"notes": ["No lower state came from starting with parallel or opposed spins.", "Its electrons could fill whole bands, but these overlap the next by at least 1.05 eV."]}, "run_times": {"relaxation_and_ground_state": ["The learned potential PET-MAD, first guess at the structure, which DFT may not use (4 atoms): 22 s on 4 vCPUs (AMD EPYC).", "r²SCAN single point, 8 runs: from 5 s (4 atoms, 600 k-points, light settings) to 28 s (8 atoms, 300 k-points, spin-polarised, light settings) on 4 vCPUs (AMD EPYC), summing to 1.7 min.", "r²SCAN relaxation (4 atoms, 800 k-points, 7 steps): 16 s on 4 vCPUs (AMD EPYC).", "r²SCAN relaxation (4 atoms, 3,888 k-points, 4 steps): 11 s on 16 vCPUs (AMD EPYC).", "r²SCAN single point with band energies (4 atoms, 800 k-points, bands at 336 k-points): 15 s on 4 vCPUs (AMD EPYC).", "Together these used 13 vCPU-minutes."]}}